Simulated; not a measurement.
{"formula": "RhBi", "space_group": "P6_3/mmc", "property": "vacancy", "of": {"defect": "Rh vacancy", "charge": 0}, "method": {"name": "r²SCAN supercell, relaxed in a fixed cell", "program": "dft", "known_error": "In 25 pure metals the vacancy's energy was 0.3 eV from the measured one on average and up to 1.1 eV off; no alloy or metallic compound was checked, and of magnetic compounds only two oxides, whose O vacancies were 0.3 and 0.9 eV too high."}, "notes": ["It is in a supercell of 48 atoms that repeats every 10.0 Å.", "In the compound the chemical potential of Rh is at most its element's, and wherever it is lower, the vacancy costs less by as much.", "The values leave out spin–orbit coupling."], "structure": {"cell": {"a": 4.13, "c": 5.691}, "sites": [["Rh", "2a", 0, 0, 0], ["Bi", "2c", "1/3", "2/3", 0.25]], "relaxed_in": "r²SCAN", "starting_structure": "a measured one from the Crystallography Open Database"}, "values": {"formation_energy_with_its_atom_put_in_its_element_eV": 0.25, "the_same_with_no_atom_moved_eV": 0.34, "element_as": "fcc Rh (space group Fm-3m)", "change_of_net_moment_muB": 0.0}, "ground_state": {"method": "r²SCAN", "program": "dft", "energy_above_hull_meV_per_atom": 0, "magnetic_order": "none"}, "notes_on_the_results": {"notes": ["Relaxing moves the nearest atoms: 6 Bi by 0.03 Å inwards; 2 Rh by 0.01 Å outwards.", "A learned potential (PET-OMat) gave DFT its first guess, and found no other low minimum by pushing the atoms around this vacancy."]}, "run_times": {"this_property": ["The learned potential PET-OMat, relaxations of a supercell with a vacancy (47 atoms, 1 defect position): 27 s on 16 vCPUs (AMD EPYC).", "r²SCAN relaxation in a fixed cell, 2 runs (3×3×3 k-mesh, 4 steps): 22 s (47 atoms) and 23 s (48 atoms) on 16 vCPUs (AMD EPYC).", "r²SCAN single point, 4 runs (47 atoms): from 14 s (3×3×3 k-mesh) to 71 s (128 k-points) on 16 vCPUs (AMD EPYC), summing to 2.5 min.", "r²SCAN single point, 2 runs (4 atoms): 7 s (324 k-points) and 14 s (1,536 k-points) on 4 vCPUs (AMD EPYC).", "Together these used 60 vCPU-minutes.", "Its runs, timed or not, include those on the perfect crystal, but not any shared ones behind its element's energy."]}}